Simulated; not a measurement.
{"formula": "Fe2Pd9Au", "space_group": "P4/mmm", "property": "electric field gradients and quadrupole couplings", "method": {"name": "r²SCAN", "program": "our DFT code", "known_error": "These runs use our DFT code's usual PAW data, as the ground state did."}, "notes": ["The gradients are for atoms at rest. Vzz is the tensor's principal value of largest size. A coupling is the size of eQVzz/h, for the isotope's tabulated quadrupole moment Q (Stone, IAEA, INDC(NDS)-0833, 2021). A site's number counts its element's sites in the structure's order.", "Spin–orbit coupling is left out, which can move the gradients at and beside Au. In our tests it moved some heavy elements' by next to nothing, and Bi's in Bi₂Se₃ by over half.", "The gradients are those of the magnetic state, whose order, uneven filling of the orbitals or slight distortion can give a site a gradient or an asymmetry that the structure's symmetry forbids. Where it makes a site's atoms differ, the largest is given. An NQR line leaves out the hyperfine field of that order, which would split it.", "The remaining notes are on the crystal's structure and ground state.", "r²SCAN puts the magnetic metals Cr, Fe and Co too low in energy beside many of their compounds, so one that has been made can seem unstable, most of all where that element is among its competing phases.", "r²SCAN can give a metal moments that are too large, or that the real one lacks, and can choose the wrong order."], "caution": "Some of these results are doubtful; see the notes after them.", "values": {"sites": {"Fe": {"Vzz_1e21_V_per_m2": -0.65, "asymmetry": 0.0}, "Pd1": {"Vzz_1e21_V_per_m2": 1.8, "asymmetry": 0.0, "isotope": "105Pd", "quadrupole_coupling_size_MHz": 28.8, "highest_NQR_line_MHz": 8.63}, "Pd2": {"Vzz_1e21_V_per_m2": -2.63, "asymmetry": 0.34, "isotope": "105Pd", "quadrupole_coupling_size_MHz": 42.0, "highest_NQR_line_MHz": 12.3}, "Pd3": {"Vzz_1e21_V_per_m2": -2.38, "asymmetry": 0.0, "isotope": "105Pd", "quadrupole_coupling_size_MHz": 38.0, "highest_NQR_line_MHz": 11.4}, "Pd4": {"Vzz_1e21_V_per_m2": -1.44, "asymmetry": 0.51, "isotope": "105Pd", "quadrupole_coupling_size_MHz": 23.0, "highest_NQR_line_MHz": 6.59}, "Au": {"Vzz_1e21_V_per_m2": 3.18, "asymmetry": 0.0, "Vzz_axis": "along c", "isotope": "197Au", "quadrupole_coupling_size_MHz": 42.1, "highest_NQR_line_MHz": 21.0}}}, "structure": {"cell": {"a": 3.905, "c": 11.625}, "sites": [["Fe", "2g", 0, 0, 0.3328], ["Pd", "1c", 0.5, 0.5, 0], ["Pd", "2e", 0, 0.5, 0.5], ["Pd", "2h", 0.5, 0.5, 0.3382], ["Pd", "4i", 0, 0.5, 0.1772], ["Au", "1a", 0, 0, 0]], "relaxed_in": "r²SCAN", "starting_structure": "a calculated one from the Alexandria database"}, "ground_state": {"method": "r²SCAN", "program": "our DFT code", "energy_above_hull_meV_per_atom": 5, "magnetic_order": "ferromagnetic"}, "notes_on_the_results": {"notes": ["At Au, a coarser mesh of k-points changes the gradient by 11%.", "By Löwdin's projections in our DFT code, Au's d orbitals hold 9.70 electrons, and dxy + dx²−y² − (dxz + dyz)/2 − dz² is 0.00, with z along the axis of Vzz. These counts move charge from anions to cations, so they compare only between sites with like neighbours, and to about 0.03 electron. A positive imbalance makes Vzz more positive, but uneven p orbitals, which aren't counted, often outweigh it.", "The gradient at Pd1, Pd2, Pd3 and Pd4 is what is left of large parts that cancel. In our repeats of gradients over 0.3 × 10²¹ V/m² that passed our other checks, our DFT code's and VASP's sizes differed by over a quarter at 3 of 36 sites of Pd.", "The gradient at Au is less sure than the known error says. Those of linear gold(I) were 11 to 38% too small, and those of square-planar gold(III) up to 1.9 mm/s off, most of all where the measured one is near zero.", "At Fe, Pd1, Pd2, Pd3 and Pd4, a coarser mesh of k-points may change the gradient by up to a quarter, or by 0.04 × 10²¹ V/m² where it is small."]}, "run_times": {"this_property": ["Our DFT code, r²SCAN single point with electric field gradients (12 atoms, 1,024 k-points, spin-polarised): 99 s on 16 vCPUs (Intel Xeon).", "Our DFT code, r²SCAN single point with electric field gradients on a coarser k-mesh as a check (12 atoms, 486 k-points, spin-polarised): 85 s on 4 vCPUs (Intel Xeon).", "Our DFT code, r²SCAN single point (12 atoms, 648 k-points, spin-polarised): 41 s on 16 vCPUs (AMD EPYC).", "Together these used 43 vCPU-minutes."]}}